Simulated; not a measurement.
{"formula": "MoCr2MnB4", "space_group": "Pmm2", "property": "electric field gradients and quadrupole couplings", "method": {"name": "r²SCAN", "program": "dft", "known_error": "In our tests on 74 crystals, none a known magnet or with a U, 83 quadrupole couplings lay typically 10% from the measured ones, but small ones can be far off, and in four salts with nearly degenerate d orbitals Fe's Mössbauer splittings were mostly 1.6 to 3 times too large."}, "notes": ["The gradients are for atoms at rest. Vzz is the tensor's principal value of largest size. A coupling is the size of eQVzz/h, for the isotope's tabulated quadrupole moment Q (Stone, IAEA, INDC(NDS)-0833, 2021). A site's number counts its element's sites in the structure's order.", "The gradients are those of the magnetic state, whose order, uneven filling of the orbitals or slight distortion can give a site a gradient or an asymmetry that the structure's symmetry forbids. Where it makes a site's atoms differ, the largest is given. An NQR line leaves out the hyperfine field of that order, which would split it.", "The remaining notes are on the crystal's structure and ground state.", "r²SCAN puts the magnetic metals Cr, Fe and Co too low in energy beside many of their compounds, so one that has been made can seem unstable, most of all where that element is among its competing phases.", "r²SCAN can give a metal moments that are too large, or that the real one lacks, and can choose the wrong order."], "caution": "Some of these results are doubtful; see the notes after them.", "structure": {"cell": {"a": 2.962, "b": 3.008, "c": 8.006}, "sites": [["Mo", "1a", 0, 0, 0], ["Cr", "1b", 0, 0.5, 0.4976], ["Cr", "1c", 0.5, 0, 0.7027], ["Mn", "1d", 0.5, 0.5, 0.2201], ["B", "1a", 0, 0, 0.2964], ["B", "1b", 0, 0.5, 0.7779], ["B", "1c", 0.5, 0, 0.4227], ["B", "1d", 0.5, 0.5, 0.9048]], "relaxed_in": "r²SCAN", "starting_structure": "a calculated one, made by putting other elements into a structure from the Materials Project or the Crystallography Open Database and relaxing it with the learned potential PET-OMat"}, "values": {"sites": {"Mo": {"Vzz_1e21_V_per_m2": -2.27, "asymmetry": 0.37, "isotope": "95Mo", "quadrupole_coupling_size_MHz": 1.21, "highest_NQR_line_MHz": 0.354}, "Cr1": {"Vzz_1e21_V_per_m2": -3.01, "asymmetry": 0.38, "isotope": "53Cr", "quadrupole_coupling_size_MHz": 10.9, "highest_NQR_line_MHz": 5.59}, "Cr2": {"Vzz_1e21_V_per_m2": 3.06, "asymmetry": 0.83, "isotope": "53Cr", "quadrupole_coupling_size_MHz": 11.1, "highest_NQR_line_MHz": 6.16}, "Mn": {"Vzz_1e21_V_per_m2": 0.88, "asymmetry": 0.03, "isotope": "55Mn", "quadrupole_coupling_size_MHz": 7.06, "highest_NQR_line_MHz": 2.12}, "B1": {"Vzz_1e21_V_per_m2": -0.17, "asymmetry": 0.41, "Vzz_axis": "along c", "isotope": "11B", "quadrupole_coupling_size_MHz": 0.163, "highest_NQR_line_MHz": 0.084}, "B2": {"Vzz_1e21_V_per_m2": 0.08, "asymmetry": 0.17, "Vzz_axis": "along a", "isotope": "11B", "quadrupole_coupling_size_MHz": 0.076, "highest_NQR_line_MHz": 0.038}, "B3": {"Vzz_1e21_V_per_m2": 0.02}, "B4": {"Vzz_1e21_V_per_m2": 0.35, "asymmetry": 0.58, "Vzz_axis": "along c", "isotope": "11B", "quadrupole_coupling_size_MHz": 0.348, "highest_NQR_line_MHz": 0.184}}}, "ground_state": {"method": "r²SCAN", "program": "dft", "energy_above_hull_meV_per_atom": 35, "magnetic_order": "antiferromagnetic"}, "notes_on_the_results": {"notes": ["By Löwdin's projections, B1's p orbital along the axis of Vzz holds 0.95 electrons, and the two across it 0.89 each on average; B2's p orbital along the axis of Vzz holds 0.83 electrons, and the two across it 0.90 each on average; B4's p orbital along the axis of Vzz holds 0.89 electrons, and the two across it 0.88 each on average. These counts move charge from anions to cations, so they compare only between sites with like neighbours, and to about 0.03 electron. In our tests an imbalance of under 0.2 electron followed the gradient poorly.", "At Mo, Cr1, Cr2 and Mn, a coarser mesh of k-points may change the gradient by up to a quarter, or by 0.04 × 10²¹ V/m² where it is small.", "At B3 the asymmetry comes out as 0.90, with Vzz along b, and 11B's coupling and highest NQR line as 0.024 and 0.014 MHz. Only Vzz is given as a value, and it shows only that the gradient is near zero, since in a metal so small a one may be mostly the k-mesh's noise.", "Where the asymmetry is near 1, Vzz's sign and axis say little."]}, "run_times": {"this_property": ["r²SCAN single point with electric field gradients, 2 runs (16 atoms, spin-polarised): 1.8 min (630 k-points) and 2.8 min (1,280 k-points) on 16 vCPUs (AMD EPYC).", "r²SCAN single point (16 atoms, 630 k-points, spin-polarised): 1.9 min on 16 vCPUs (AMD EPYC).", "Together these used 1.7 vCPU-hours."]}}